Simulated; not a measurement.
{"material": "amorphous SiO₂/largely crystalline HfO₂ with an oxide layer of 75% Pb and 25% Ce", "family": "dipole layers between amorphous silica and largely crystalline hafnia", "design": {"dopant": "Pb", "codopant": "Ce", "share": 25}, "added_cations_1e14_per_cm2": {"Ce": 1.81, "Pb": 5.44}, "method": "Learned potentials made this structure. NEP89 quenched the two films, and PET-MAD relaxed them, and then, with every mass set to 25 u, melted the middle of the stack at 5000 K, held it at 3200 K for 4.5 ps, cooled it to 1400 K in 9 ps and then to 100 K, and relaxed it. r²SCAN at 500 eV (PAW, Γ point, dipole correction) then relaxed it for up to 12 steps, towards 0.12 eV/Å. Atoms tagged 0 stayed where the potentials put them, and those tagged 2 moved as one body. The undoped stacks' and crystalline oxides' values were calculated beforehand in the DFT code, with the same PAW files. A threshold shift is the vacuum step of a blank, which is the same stack with a layer of HfO₂, less this stack's.", "check_against_measurements": "This method missed its check: for six elements, differences between mean shifts were 0.32 V off, where 0.25 was allowed and predicting no change gives 0.44. That supports a large change's direction, and not its size. The other quantities are unchecked. No measured shift was compared for Ce. No measured shift was compared for Pb.", "limits": "There is no silicon channel, gate metal or fixed charge, and the layer was put at the interface by hand. The potentials have no explicit long-range electrostatics. PET-MAD's energies favour large dipoles more than r²SCAN's do, so it probably exaggerates differences between layers. The slab's free faces can set its gap. The melt's height is fixed by an assumed volume for each oxide, which the added thickness mostly repeats.", "note": "This is one small glass. Its step scatters from glass to glass by 0.6 to 1.2 V, depending on the layer, so only the mean of many is a prediction. A state's shares are as the DFT code divides it among the atoms, and another division would give other shares.", "zero_of_the_shifts": "The blank only adds HfO₂ to HfO₂, which should shift nothing, yet its vacuum step lies 0.26 ± 0.05 V from that of the stack with no layer, for an unknown cause. So the zero of these shifts is unsure by about that much, and those from the blank were mostly more negative than the measured ones.", "threshold_shift_of_all_cells_V": {"mean": -0.707, "standard_error": 0.065, "cells": 122, "mean_from_the_stack_with_no_layer": -0.448}, "r2SCAN": {"vacuum_step_hafnia_less_silica_eV": -0.002, "slab_gap_eV": 0.951, "highest_filled_state_shares": {"O": 0.85, "Si": 0.0, "Hf": 0.04, "Ce": 0.0, "Pb": 0.1}, "lowest_empty_state_shares": {"O": 0.04, "Si": 0.0, "Hf": 0.0, "Ce": 0.96, "Pb": 0.0}, "threshold_shift_V": -1.523, "largest_force_left_eV_per_angstrom": 0.039, "dopants": {"Ce": {"effective_coordination_number": 4.73, "oxygen_bond_angstrom": 2.204, "share_of_its_oxygens_on_Si": 0.6, "share_of_its_oxygens_on_Hf": 0.5}, "Pb": {"effective_coordination_number": 3.53, "oxygen_bond_angstrom": 2.33, "share_of_its_oxygens_on_Si": 0.15, "share_of_its_oxygens_on_Hf": 0.85}}, "Si_O_Si_bridges": 44, "oxygens_on_one_Si": 8, "O_O_bonds": 0}, "structure_from_the_learned_potentials": {"cell_angstrom": [10.5, 10.5, 30.0], "elements": "O Si Si O O O Si O O O O Si O Si Si O Si Si O O O Si Si O O O O O O O O O Si O O O Si Si O O O Si O O O O Si O Si O Si O O O O Si O O Si Si O O Si Si O O Si O Si O O O Hf O O Hf O O Hf O O O Hf Hf Hf O O Hf O O Hf O O Hf O O O Hf O O O O O O Hf Hf O O O O O O O O O O O Hf Hf O O O O O O Hf Hf O O Hf O O Hf Hf Hf O O O O Hf O Hf Hf Hf Ce O O O O O Ce Pb Pb Pb Pb Pb O O O Pb O O", "tags": "110111100111101011111011101101111001010000000011000001100111110010010000122122112221122122111222111111122111211212221221112122122211222221111221111111111111111111", "positions_angstrom": [[1.748, 2.601, 9.599], [1.948, 8.206, 9.549], [0.545, 3.571, 9.02], [10.405, 2.778, 12.79], [10.3, 4.339, 10.233], [7.856, 2.35, 12.088], [4.301, 4.493, 12.393], [4.433, 6.752, 5.433], [5.133, 9.379, 5.929], [8.676, 9.441, 10.922], [4.874, 5.505, 9.652], [9.373, 5.44, 10.99], [9.165, 0.381, 13.061], [8.955, 9.348, 7.07], [7.144, 8.066, 14.81], [5.259, 4.156, 5.489], [0.745, 7.462, 12.173], [9.006, 9.337, 12.545], [1.989, 6.858, 12.96], [4.576, 2.044, 9.725], [8.205, 4.908, 11.987], [8.358, 6.497, 8.323], [3.644, 10.119, 11.303], [5.732, 3.703, 12.426], [3.326, 3.776, 11.284], [4.256, 7.725, 7.87], [8.842, 6.482, 9.871], [10.306, 6.12, 12.119], [6.817, 6.023, 8.247], [3.422, 4.276, 13.76], [10.456, 8.667, 12.912], [7.988, 8.426, 13.43], [5.654, 0.779, 9.582], [9.848, 2.943, 8.046], [9.446, 10.3, 8.284], [5.652, 8.625, 14.5], [4.066, 5.213, 5.867], [3.13, 2.389, 10.457], [5.896, 3.523, 7.899], [5.955, 1.586, 5.974], [10.474, 4.151, 5.756], [6.244, 3.152, 6.353], [1.408, 8.662, 8.107], [2.59, 8.597, 5.866], [10.284, 9.016, 6.144], [8.441, 7.936, 7.643], [7.146, 3.721, 11.666], [9.723, 1.26, 10.599], [6.064, 0.06, 6.587], [7.864, 3.404, 6.167], [1.165, 8.214, 6.574], [2.559, 4.74, 5.419], [1.379, 4.453, 7.923], [7.291, 0.865, 9.663], [2.909, 1.09, 11.43], [1.242, 4.994, 6.371], [0.971, 6.608, 6.402], [2.559, 6.694, 9.491], [9.376, 1.744, 12.146], [8.784, 0.18, 9.798], [5.192, 10.32, 10.817], [6.972, 3.945, 10.077], [9.262, 3.897, 6.831], [3.867, 6.323, 8.66], [2.979, 9.316, 10.064], [5.434, 0.229, 8.087], [4.122, 8.143, 6.272], [0.807, 8.029, 10.658], [6.134, 4.733, 8.961], [9.126, 5.378, 7.473], [7.634, 10.082, 6.43], [3.843, 5.244, 7.466], [7.17, 2.219, 18.799], [5.586, 7.751, 22.764], [5.585, 10.474, 22.57], [3.672, 2.976, 15.457], [9.085, 7.751, 22.762], [7.337, 5.265, 24.525], [2.115, 6.918, 16.635], [3.879, 6.436, 20.946], [9.088, 10.474, 22.571], [0.335, 2.824, 24.575], [9.086, 3.972, 24.152], [9.104, 10.498, 20.44], [0.16, 7.57, 19.1], [3.835, 5.265, 24.525], [9.084, 2.5, 22.762], [5.597, 5.314, 20.419], [3.835, 8.073, 24.577], [7.335, 2.823, 24.581], [7.381, 7.8, 19.316], [3.436, 9.372, 12.704], [0.294, 1.071, 20.994], [9.087, 9.221, 24.154], [0.336, 8.073, 24.577], [0.336, 0.016, 24.528], [7.265, 3.849, 17.419], [3.51, 2.381, 19.254], [5.327, 1.31, 18.932], [3.911, 1.124, 15.004], [6.819, 3.769, 20.06], [7.355, 9.121, 20.82], [8.99, 6.542, 18.856], [0.334, 5.266, 24.525], [2.086, 3.971, 24.152], [5.935, 5.44, 16.653], [4.028, 4.08, 20.133], [5.996, 9.133, 18.704], [7.335, 0.014, 24.528], [2.075, 0.941, 18.793], [5.541, 3.802, 15.477], [9.087, 5.225, 22.568], [3.746, 1.244, 20.971], [2.086, 10.474, 22.57], [5.586, 5.225, 22.569], [5.586, 2.5, 22.765], [4.08, 6.174, 16.198], [5.586, 3.972, 24.152], [7.335, 6.636, 23.052], [1.632, 3.542, 19.646], [1.614, 2.962, 15.163], [8.968, 9.119, 18.792], [2.086, 2.499, 22.763], [3.748, 9.287, 20.323], [3.836, 2.824, 24.578], [3.835, 1.385, 23.053], [2.075, 10.324, 20.508], [7.336, 8.073, 24.579], [2.085, 5.225, 22.569], [2.086, 9.221, 24.153], [1.078, 5.706, 15.518], [0.466, 9.1, 20.344], [0.335, 6.635, 23.051], [5.586, 9.221, 24.154], [0.334, 1.385, 23.052], [2.085, 7.751, 22.761], [3.836, 0.015, 24.529], [7.68, 8.84, 16.114], [7.188, 1.114, 16.908], [2.262, 5.324, 20.382], [4.644, 6.055, 12.325], [7.335, 1.385, 23.054], [3.835, 6.636, 23.051], [5.519, 10.222, 20.399], [1.07, 4.414, 13.85], [1.904, 6.368, 18.628], [0.488, 6.316, 20.841], [2.75, 8.401, 15.36], [9.068, 1.43, 18.89], [0.673, 8.197, 17.259], [4.01, 7.372, 13.904], [9.067, 4.687, 20.326], [7.541, 2.765, 15.469], [2.146, 10.452, 14.367], [5.423, 10.133, 16.74], [9.336, 10.078, 16.811], [7.328, 1.148, 20.761], [6.939, 6.491, 15.269], [7.268, 6.441, 20.915], [0.557, 2.485, 18.032], [5.995, 6.225, 18.565], [3.506, 3.077, 17.39]]}, "structure_after_r2SCAN": {"cell_angstrom": [10.5, 10.5, 30.0], "elements": "O Si Si O O O Si O O O O Si O Si Si O Si Si O O O Si Si O O O O O O O O O Si O O O Si Si O O O Si O O O O Si O Si O Si O O O O Si O O Si Si O O Si Si O O Si O Si O O O Hf O O Hf O O Hf O O O Hf Hf Hf O O Hf O O Hf O O Hf O O O Hf O O O O O O Hf Hf O O O O O O O O O O O Hf Hf O O O O O O Hf Hf O O Hf O O Hf Hf Hf O O O O Hf O Hf Hf Hf Ce O O O O O Ce Pb Pb Pb Pb Pb O O O Pb O O", "tags": "110111100111101011111011101101111001010000000011000001100111110010010000122122112221122122111222111111122111211212221221112122122211222221111221111111111111111111", "positions_angstrom": [[1.758, 2.63, 9.599], [1.985, 8.257, 9.542], [0.545, 3.571, 9.02], [10.417, 2.978, 12.701], [10.32, 4.4, 10.211], [7.856, 2.433, 12.093], [4.321, 4.7, 12.275], [4.433, 6.752, 5.433], [5.133, 9.379, 5.929], [8.728, 9.568, 10.913], [4.868, 5.49, 9.642], [9.4, 5.502, 10.973], [9.293, 0.541, 13.025], [8.955, 9.348, 7.07], [7.151, 8.394, 14.772], [5.259, 4.156, 5.489], [0.76, 7.573, 12.153], [9.078, 9.504, 12.527], [2.006, 6.945, 12.908], [4.591, 2.105, 9.688], [8.221, 4.991, 11.964], [8.358, 6.497, 8.323], [3.664, 10.199, 11.251], [5.725, 3.861, 12.362], [3.345, 3.87, 11.237], [4.256, 7.725, 7.87], [8.862, 6.534, 9.856], [10.304, 6.239, 12.089], [6.817, 6.023, 8.247], [3.443, 4.574, 13.654], [10.501, 8.785, 12.898], [8.025, 8.653, 13.402], [5.671, 0.839, 9.558], [9.848, 2.943, 8.046], [9.446, 10.3, 8.284], [5.654, 8.878, 14.396], [4.066, 5.213, 5.867], [3.157, 2.468, 10.436], [5.896, 3.523, 7.899], [5.955, 1.586, 5.974], [10.474, 4.151, 5.756], [6.244, 3.152, 6.353], [1.408, 8.662, 8.107], [2.59, 8.597, 5.866], [10.284, 9.016, 6.144], [8.441, 7.936, 7.643], [7.161, 3.807, 11.653], [9.716, 1.407, 10.541], [6.064, 0.06, 6.587], [7.864, 3.404, 6.167], [1.165, 8.214, 6.574], [2.559, 4.74, 5.419], [1.379, 4.453, 7.923], [7.306, 0.94, 9.607], [2.943, 1.172, 11.407], [1.242, 4.994, 6.371], [0.971, 6.608, 6.402], [2.581, 6.734, 9.509], [9.411, 1.899, 12.102], [8.804, 0.276, 9.771], [5.221, 10.39, 10.798], [7.018, 3.969, 10.052], [9.262, 3.897, 6.831], [3.867, 6.323, 8.66], [3.014, 9.393, 10.003], [5.434, 0.229, 8.087], [4.122, 8.143, 6.272], [0.833, 8.131, 10.641], [6.134, 4.733, 8.961], [9.126, 5.378, 7.473], [7.634, 10.082, 6.43], [3.843, 5.244, 7.466], [7.225, 2.742, 18.728], [5.639, 8.337, 22.621], [5.638, 11.06, 22.428], [3.782, 3.289, 15.305], [9.139, 8.336, 22.62], [7.391, 5.85, 24.382], [2.084, 7.267, 16.506], [3.934, 6.984, 20.808], [9.141, 11.06, 22.428], [0.388, 3.41, 24.432], [9.139, 4.558, 24.009], [9.176, 11.038, 20.304], [0.213, 8.108, 18.941], [3.888, 5.851, 24.383], [9.137, 3.086, 22.62], [5.656, 5.875, 20.293], [3.888, 8.659, 24.434], [7.388, 3.409, 24.438], [7.434, 8.348, 19.164], [3.428, 9.465, 12.644], [0.346, 1.638, 20.843], [9.14, 9.807, 24.011], [0.389, 8.659, 24.434], [0.39, 0.601, 24.385], [7.288, 4.341, 17.328], [3.572, 2.93, 19.103], [5.397, 1.843, 18.794], [3.996, 1.436, 14.842], [6.882, 4.32, 19.949], [7.42, 9.68, 20.662], [9.046, 7.076, 18.715], [0.388, 5.851, 24.383], [2.139, 4.557, 24.009], [5.939, 5.817, 16.605], [4.106, 4.696, 19.806], [6.011, 9.653, 18.58], [7.389, 0.6, 24.385], [2.122, 1.494, 18.643], [5.628, 4.162, 15.33], [9.14, 5.81, 22.425], [3.802, 1.832, 20.82], [2.14, 11.059, 22.428], [5.639, 5.811, 22.426], [5.639, 3.086, 22.622], [4.072, 6.488, 16.044], [5.639, 4.557, 24.009], [7.388, 7.222, 22.909], [1.711, 4.071, 19.543], [1.7, 3.204, 15.044], [9.028, 9.654, 18.632], [2.139, 3.085, 22.62], [3.797, 9.855, 20.215], [3.889, 3.41, 24.435], [3.888, 1.97, 22.911], [2.126, 10.897, 20.376], [7.389, 8.658, 24.436], [2.138, 5.81, 22.426], [2.139, 9.806, 24.01], [1.072, 5.947, 15.455], [0.538, 9.672, 20.147], [0.388, 7.221, 22.908], [5.64, 9.807, 24.011], [0.387, 1.971, 22.91], [2.138, 8.337, 22.618], [3.889, 0.601, 24.386], [7.658, 9.277, 16.023], [7.305, 1.608, 16.78], [2.326, 5.873, 20.258], [4.674, 6.257, 12.176], [7.388, 1.971, 22.911], [3.888, 7.222, 22.908], [5.565, 10.768, 20.274], [1.084, 4.644, 13.793], [1.956, 6.874, 18.496], [0.545, 6.888, 20.682], [2.788, 8.677, 15.218], [9.129, 1.957, 18.761], [0.681, 8.601, 17.043], [4.058, 7.544, 13.838], [9.139, 5.243, 20.193], [7.683, 3.288, 15.387], [2.227, 10.711, 14.283], [5.543, 10.604, 16.587], [9.331, 10.603, 16.638], [7.389, 1.707, 20.63], [7.004, 6.833, 15.27], [7.322, 7.014, 20.765], [0.593, 3.028, 17.942], [6.052, 6.753, 18.417], [3.609, 3.536, 17.211]]}, "run_times": ["melt and quench of 2 cells with the learned potential PET-MAD, 64 runs (162 atoms): 2,190 to 7,304 s each on 4 vCPUs (AMD EPYC, Intel Xeon).", "r²SCAN relaxation, 128 runs (162 atoms): 320 to 14,587 s each on 16 vCPUs (AMD EPYC, Intel Xeon).", "HSE06 single point, 3 runs (162 atoms): 591 to 923 s each on 16 vCPUs (AMD EPYC)."]}